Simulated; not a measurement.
{"title": "Sn dissolved in HfC", "series": ["Guests in HfC, between the sites", "Guests in HfC, on the C site", "Guests in HfC, on the Hf site", "Sn in conducting carbides, between the sites", "Sn in conducting carbides, on a metal's site", "Sn in conducting carbides, on a non-metal's site"], "method": "Plane-wave PAW DFT in our DFT code, in a neutral periodic cell of the ideal crystal, of fixed size, at 0 K, with no zero-point energy or spin–orbit coupling. The learned potentials PET-MAD-S 1.6 and PET-OMat-S 1.0 proposed starting structures, and give none of the values. r²SCAN relaxed them with quicker settings: a 2×2×2 k-mesh, a smearing of 0.2 eV, coarser grids, larger cores for a host's late metals, and plane waves that fade out around 390 eV. r²SCAN's energies are single points at those structures, on a 5×5×5 mesh (interpolated from a coarser one) with that cutoff at 390 eV and a search for lower electronic and magnetic states, and are extrapolated from a smearing of 0.1 eV to none. PBEsol, RPBE and optB86b-vdW gave single points on the coarse mesh, with spin only where r²SCAN has moments and with those structures stretched to each one's own lattice, and take r²SCAN's correction for the mesh.", "definitions": "A solution energy is that of putting one guest atom in the crystal, and is positive where that costs energy. The guest comes from white (β) Sn. A removed host atom goes to a reservoir at either of two limits. Each is where the host meets that pure element (hexagonal close-packed Hf; diamond) or, if that comes first, where the other element's vacancies cost nothing. Each method has its own limits, which are named as in r²SCAN. These are outer bounds, which ignore antisites, the host's other compounds and any that the guest would form. A relaxation volume is by how much the defect would swell a free crystal, from the cell's pressure. The strain energy is roughly what that swelling would take off the solution energy, and hasn't been taken off. A route's highest saddle includes the making of any vacancy, and so is its activation energy in equilibrium, along its easiest direction. Routes and sites that aren't listed aren't compared, and may be lower.", "known_errors": "These solution energies haven't been checked against measurements. Interstitials' barriers in compounds haven't been checked against measurements. In compounds, activation energies were on average 51% off the measured ones, and 9 of 10 were too high. That misses our mark for the values. In tests, a final mesh 1.6 times as dense moved 9 solution energies by 0.03 eV on average (0.9% of their size, and 0.06 eV at most). Cells of twice the size moved 15 solution energies by 0.05 eV on average (1.4% of their size, and 0.19 eV at most). VASP in our DFT code's place moved 9 solution energies by 0.01 eV on average (0.3% of their size, and 0.03 eV at most).", "doubts": ["Some of these results are doubtful; see the notes after them."], "host": {"name": "HfC", "structure": "rock salt", "space_group": "Fm-3m (225)", "r²SCAN lattice constants, Å": [4.641, 4.641, 4.641], "r²SCAN bulk modulus, GPa": 245, "supercell": "128 sites, at least 13.13 Å from their images", "formation energy, eV per atom": {"r²SCAN": -1.14, "PBEsol": -1.0, "RPBE": -0.97, "optB86b-vdW": -1.05}, "r²SCAN mean Bader charges, e": {"Hf": 2.07, "C": -2.07}, "r²SCAN chemical potentials, in eV from the pure elements'": {"Hf-rich (where C vacancies cost nothing)": {"Hf": -0.84, "C": -1.44}, "C-rich": {"Hf": -2.28, "C": 0.0}}}, "sites": {"on the Hf site": {"solution energy, eV": {"against pure Hf": {"r²SCAN": 6.06, "PBEsol": 6.06, "RPBE": 5.89, "optB86b-vdW": 6.11}, "Hf-rich (where C vacancies cost nothing)": {"r²SCAN": 5.23, "PBEsol": 5.27, "RPBE": 5.06, "optB86b-vdW": 5.43}, "C-rich": {"r²SCAN": 3.78, "PBEsol": 4.05, "RPBE": 3.94, "optB86b-vdW": 4.01}}, "agreement": "r²SCAN, PBEsol, RPBE and optB86b-vdW put its value against pure Hf from 5.89 to 6.11 eV, a spread of 4% of r²SCAN's value.", "in r²SCAN": {"guest's nearest atoms' distances, Å": {"C": [2.36, 2.36, 2.36, 2.36, 2.36, 2.36]}, "guest's Bader charge, e": 1.71, "guest's Bader volume, Å³": 12.5, "guest's moment, μB": 0.0, "relaxation volume, Å³": 2.0, "those distances in the perfect crystal, Å": {"C": [2.32, 2.32, 2.32, 2.32, 2.32, 2.32]}, "guest's distance from the site, Å": 0.0, "largest move of a host atom, Å": 0.04, "strain energy of the fixed cell, eV": 0.0, "atoms around the guest (x y z from it, Å)": "C -2.36 0.00 0.00; C 0.00 0.00 -2.36; C 0.00 -2.36 0.00; C 0.00 0.00 2.36; C 0.00 2.36 0.00; C 2.36 0.00 0.00; Hf -2.32 0.00 -2.32; Hf -2.32 -2.32 0.00; Hf 0.00 -2.32 -2.32; Hf 2.32 2.32 0.00; Hf 0.00 2.32 2.32; Hf -2.32 0.00 2.32; Hf -2.32 2.32 0.00; Hf 0.00 2.32 -2.32; Hf 0.00 -2.32 2.32; Hf 2.32 0.00 2.32; Hf 2.32 -2.32 0.00; Hf 2.32 0.00 -2.32"}}, "on the C site": {"solution energy, eV": {"against pure C": {"r²SCAN": 6.97, "PBEsol": 6.52, "RPBE": 6.65, "optB86b-vdW": 6.67}, "Hf-rich (where C vacancies cost nothing)": {"r²SCAN": 5.53, "PBEsol": 5.3, "RPBE": 5.53, "optB86b-vdW": 5.25}, "C-rich": {"r²SCAN": 6.97, "PBEsol": 6.52, "RPBE": 6.65, "optB86b-vdW": 6.67}}, "agreement": "r²SCAN, PBEsol, RPBE and optB86b-vdW put its value against pure C from 6.52 to 6.97 eV, a spread of 6% of r²SCAN's value.", "in r²SCAN": {"guest's nearest atoms' distances, Å": {"Hf": [2.58, 2.58, 2.58, 2.58, 2.58, 2.58], "C": [3.31, 3.31, 3.31, 3.31, 3.31, 3.31, 3.31, 3.31, 3.31, 3.31, 3.31, 3.31]}, "guest's Bader charge, e": -0.8, "guest's Bader volume, Å³": 20.6, "guest's moment, μB": 0.0, "relaxation volume, Å³": 19.9, "those distances in the perfect crystal, Å": {"Hf": [2.32, 2.32, 2.32, 2.32, 2.32, 2.32]}, "guest's distance from the site, Å": 0.0, "largest move of a host atom, Å": 0.26, "strain energy of the fixed cell, eV": 0.19, "atoms around the guest (x y z from it, Å)": "Hf 0.00 0.00 -2.58; Hf 0.00 -2.58 0.00; Hf -2.58 0.00 0.00; Hf 0.00 0.00 2.58; Hf 0.00 2.58 0.00; Hf 2.58 0.00 0.00; C -2.34 0.00 -2.34; C -2.34 -2.34 0.00; C 0.00 2.34 2.34; C 0.00 -2.34 -2.34; C 2.34 0.00 2.34; C 2.34 2.34 0.00; C -2.34 0.00 2.34; C 0.00 -2.34 2.34; C 0.00 2.34 -2.34; C 2.34 -2.34 0.00; C 2.34 0.00 -2.34; C -2.34 2.34 0.00"}}, "added, as an interstitial": {"solution energy, eV": {"r²SCAN": 10.19, "PBEsol": 9.61, "RPBE": 9.73, "optB86b-vdW": 9.87}, "agreement": "r²SCAN, PBEsol, RPBE and optB86b-vdW put it from 9.61 to 10.19 eV, a spread of 6% of r²SCAN's value.", "in r²SCAN": {"form": "The guest is on a site of C, 0.07 Å from its centre. An atom of C (2.2 Å from the guest) lies off the sites, 1.54 Å from an atom of C.", "guest's nearest atoms' distances, Å": {"C": [2.19], "Hf": [2.57, 2.57, 2.61, 2.61, 2.61, 2.65]}, "guest's Bader charge, e": -0.47, "guest's Bader volume, Å³": 19.0, "guest's moment, μB": 0.0, "relaxation volume, Å³": 26.8, "atoms around the guest (x y z from it, Å)": "C -1.07 1.59 -1.07; Hf -0.01 -0.05 2.57; Hf 2.57 -0.05 -0.01; Hf -0.04 -2.61 -0.04; Hf -0.09 -0.12 -2.61; Hf -2.61 -0.12 -0.09; Hf 0.22 2.63 0.22; C -2.16 2.23 -0.19; C -0.19 2.23 -2.16; C 2.32 -0.06 2.31; C -2.36 -0.05 2.29; C 2.29 -0.05 -2.36; C 0.00 2.30 2.38; C 2.38 2.30 0.00; C -0.03 -2.38 2.31; C 2.31 -2.38 -0.03; C -2.37 -2.39 -0.04; C -0.04 -2.39 -2.37; C -2.46 -0.12 -2.46", "strain energy of the fixed cell, eV": 0.34}}}, "compared": {"Hf-rich (where C vacancies cost nothing)": {"lowest of these sites": {"r²SCAN": "Hf site", "PBEsol": "Hf site", "RPBE": "Hf site", "optB86b-vdW": "C site"}, "each route's highest saddle over the guest on its lowest site, or in a pair with a vacancy where that lies lower, eV": {"as an interstitial": {"r²SCAN": 8.41, "PBEsol": 8.47, "RPBE": 8.2, "optB86b-vdW": 8.49}, "by Hf vacancies": {"r²SCAN": 12.48, "PBEsol": 12.54, "RPBE": 11.3, "optB86b-vdW": 12.6}, "by C vacancies": {"r²SCAN": 3.78, "PBEsol": 3.47, "RPBE": 3.61, "optB86b-vdW": 3.57}}, "such a pair's depth under the lowest site, with its vacancy paid for and with no clusters, eV": {"on C sites": {"r²SCAN": -0.12, "PBEsol": 0.15, "RPBE": -0.3, "optB86b-vdW": 0.18}}, "lowest of these routes": {"r²SCAN": "by C vacancies", "PBEsol": "by C vacancies", "RPBE": "by C vacancies", "optB86b-vdW": "by C vacancies"}}, "C-rich": {"lowest of these sites": {"r²SCAN": "Hf site", "PBEsol": "Hf site", "RPBE": "Hf site", "optB86b-vdW": "Hf site"}, "each route's highest saddle over the guest on its lowest site, eV": {"as an interstitial": {"r²SCAN": 9.85, "PBEsol": 9.54, "RPBE": 9.32, "optB86b-vdW": 9.55}, "by Hf vacancies": {"r²SCAN": 11.03, "PBEsol": 11.18, "RPBE": 10.18, "optB86b-vdW": 10.83}, "by C vacancies": {"r²SCAN": 8.11, "PBEsol": 6.97, "RPBE": 6.97, "optB86b-vdW": 7.46}}, "lowest of these routes": {"r²SCAN": "by C vacancies", "PBEsol": "by C vacancies", "RPBE": "by C vacancies", "optB86b-vdW": "by C vacancies"}}}, "notes_on_the_results": {"doubts": ["The route by Hf vacancies has doubts, which its own record lists."]}, "run_times": ["r²SCAN relaxation of the perfect supercell, in our DFT code (128 atoms): 133 s on 16 vCPUs (AMD EPYC).", "r²SCAN single points at the full cutoff, on the fine mesh with a search for lower electronic states, and on the coarse mesh, in our DFT code (128 atoms): 695 s on 32 vCPUs (AMD EPYC).", "single points in PBEsol, RPBE, optB86b-vdW, in our DFT code (128 atoms): 339 s on 8 vCPUs (AMD EPYC).", "relaxations of a reference crystal or molecule in each functional, in our DFT code, 8 runs (2 to 8 atoms): 4 to 49 s each on 8 vCPUs (AMD EPYC).", "a search for single sites' forms with the learned potential PET-OMat-S 1.0, which only proposes structures, 2 runs (128 atoms): 84 to 106 s each on 4 vCPUs (AMD EPYC).", "r²SCAN relaxations of one site, in our DFT code, 2 runs (128 atoms): 161 to 205 s each on 8 vCPUs (Intel Xeon 6975P-C).", "r²SCAN single points at the full cutoff, on the fine mesh with a search for lower electronic states, and on the coarse mesh, in our DFT code, 6 runs (128 to 129 atoms): 36 to 44 s each on one H100.", "single points in PBEsol, RPBE, optB86b-vdW, in our DFT code, 3 runs (128 to 129 atoms): 11 to 26 s each on one H100.", "a search for forms and paths with the learned potential PET-OMat-S 1.0, which only proposes structures (129 atoms): 1,201 s on 8 vCPUs (Intel Xeon).", "a stretch of the search for the lowest path, which is many r²SCAN relaxations and elastic bands, in our DFT code, 2 runs (129 atoms): 109 to 288 s each on one H100.", "a search for forms and paths with the learned potential PET-MAD-S 1.6, which only proposes structures (129 atoms): 3,964 s on 8 vCPUs (AMD EPYC)."]}